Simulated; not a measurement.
{"formula": "Ni2W(CN)8", "space_group": "I4/mcm", "property": "pair of antisites", "of": {"defect": "Ni and W on each other's sites", "charge": 0}, "method": {"name": "r²SCAN supercell, relaxed in a fixed cell", "program": "dft", "known_error": "It wasn't checked against measurement; in our tests larger cells changed it by up to 0.52 eV, and may change it by more where the two atoms aren't neighbours or leave their sites."}, "notes": ["Two nearby atoms of unlike elements, from among Ni and W, were exchanged in a supercell of 76 atoms that repeats every 10.9 Å, and all atoms were relaxed in the fixed cell.", "Only the neutral defect was calculated, though in a crystal with a gap a charged one may cost less.", "The values leave out spin–orbit coupling.", "The remaining notes are on the crystal's structure and ground state.", "The gap in r²SCAN is typically 20 to 30% too narrow, by our tests."], "structure": {"cell": {"a": 10.865, "c": 12.64}, "sites": [["Ni", "8h", 0.1852, 0.6852, 0], ["W", "4a", 0, 0, 0.25], ["C", "32m", 0.0658, 0.1492, 0.3452], ["N", "32m", 0.1061, 0.2252, 0.3992]], "relaxed_in": "r²SCAN", "starting_structure": "a measured one from the Crystallography Open Database"}, "values": {"energy_to_exchange_two_nearby_atoms_eV": 3.24}, "ground_state": {"method": "r²SCAN", "program": "dft", "energy_above_hull_meV_per_atom": 420, "magnetic_order": "none"}, "notes_on_the_results": {"notes": ["The pair is Ni–W (5.07 Å), whose exchange takes 3.24 eV.", "The mean distance to the atoms that were nearest to each site goes from 1.82 to 1.98 Å with W on Ni's site (4 N, which end at 1.76 to 2.11 Å) and from 2.14 to 2.50 Å with Ni on W's site (8 C, which end at 1.84 to 3.63 Å). Those atoms are each site's nearest before the swap, and needn't be so afterwards. The distances that shorten by 0.4 Å or more, to under 3.6 Å, are 1 C–C from 2.73 to 1.38 Å, 1 C–C from 2.51 to 1.39 Å, 1 C–C from 2.80 to 2.39 Å, 1 C–N from 3.27 to 2.35 Å, 1 C–N from 3.57 to 2.40 Å, 1 C–N from 3.34 to 2.54 Å and 5 more, which may include new bonds. In all, 1 Ni, 4 C and 2 N move by 0.6 to 1.5 Å.", "The exchanged atoms' moments: W +0.5 μB, against +0.0 on its own site. Each is counted in a sphere whose size follows the atom's shortest bond, so part of a change can come from that. It has a moment of 2.00 μB. The crystal's gap in r²SCAN is 1.18 eV, and the swap leaves no level deep in it, and no free electrons or holes. Its filled levels lie up to about 0.2 eV above the valence band.", "A learned potential (PET-OMat) gave DFT its first guess. It also pushed the atoms around this pair to look for other minima, and the lowest that it reached in that way led DFT to the form that counts."]}, "run_times": {"this_property": ["The learned potential PET-OMat, relaxations of a supercell with an antisite pair (76 atoms, 1 defect position): 3.2 min on 16 vCPUs (AMD EPYC).", "r²SCAN relaxation in a fixed cell, 3 runs (76 atoms, 4 k-points): from 28 s (5 steps) to 2.3 min (spin-polarised, 10 steps) on 16 vCPUs (Intel Xeon), summing to 3.9 min.", "r²SCAN single point, 3 runs: from 8 s (38 atoms, 54 k-points) to 2.9 min (76 atoms, 3×3×3 k-mesh, spin-polarised) on 16 vCPUs, summing to 3.5 min.", "Together these used 2.8 vCPU-hours.", "Its runs, timed or not, include those on the perfect crystal."]}}